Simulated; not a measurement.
{"step": "Mo(N(CH3)2)4* + H* → Mo(N(CH3)2)3* + HN(CH3)2*", "face": "hexagonal MoSi₂(10-11)", "about": "Part of a network of reactions for the thermal atomic layer deposition of MoSi2 on itself. The slab was cut from the crystal at rev-vdW-DF2's lattice (a = 4.612, c = 6.600 Å), and is 6.8 Å thick, with its lowest 45% of atoms held and Si outermost. In rev-vdW-DF2 it had the lowest surface energy, by only 0.7%, of 24 endings of 6 low-index faces that aren't polar, each in its smallest cell, at chemical potentials midway between those of the film's equilibria with its two neighbouring solids. In rev-vdW-DF2's tests of this slab with Cl, CO and an adatom, a finer k-mesh than the energies' moved an energy of adsorption by up to 0.02 eV (1.5%), a wider cell (where the site was the same) by 0.02 eV (1.3%), and more held layers by 0.03 eV (2.0%), where the percentages are of those energies' mean size. The solid MoSi2 of a cycle's reactions is the usual form, against which this one's static energy is +0.028 eV an atom in rev-vdW-DF2. The film is taken to be this form of the crystal, though it may grow in another, or be amorphous.", "method": "Plane-wave PAW DFT in our DFT code. rev-vdW-DF2 made the structures and vibrations, from starts that learned potentials proposed, and r²SCAN+rVV10, optB88-vdW and RPBE are single points on those structures. optB88-vdW is close kin to rev-vdW-DF2, so their agreement shows little, and RPBE has no dispersion, so it binds large fragments too weakly. A star marks what is adsorbed. Each fragment is alone in its cell on a clean face, where a film that grows is crowded and rough. Energies are electronic, with no zero-point energy unless they say so. The slab is Mo30Si70, with its lowest 45 atoms held, in a cell of 1.78 nm² by 25 Å, with a dipole correction. Its k-mesh is 2×2 shifted for structures and 2×2 shifted for energies, which are extrapolated from a Gaussian smearing of 0.2 eV. Each energy had a search for lower electronic states. rev-vdW-DF2's also tested for a magnet, and the other methods have spin only where it found one. Wavenumbers are with the slab held still, so by the reduced mass the stretch of a bond to one of its atoms is too low, by up to about half where that atom is much the lighter. Reactants and products are each at their lowest found, and apart, from runs that aren't among those timed here. For a metal complex that any cycle doses, a whole silane, H2, O2, O3 and N2O, that is only among the forms in which it lands from the gas. Atoms count as bonded within 1.22 times the sum of their covalent radii plus 0.1 Å, and hollows of different stacking aren't told apart.", "search": "The learned potential PET-MAD began 36 scans and 80 guesses with the bonds half made, and refined the lowest. Another learned potential climbed from 32 copies of the lowest tops. DFT tried 1 of the lowest paths, and a lower one may exist. Moves between sites and conformers are taken to be faster than the step. One calculator jumped between all these structures, which is the likely cause of any warning on its trajectory's energy.", "known_errors": ["Against 15 barriers of small molecules on Ru, Rh, Ir and NiAl, derived from measurements (three are those of functionals that match molecular beams, one of them RPBE), the mean absolute error was 0.41 eV (46% of the mean size) in rev-vdW-DF2, 0.50 (55%) in r²SCAN+rVV10, 0.35 (39%) in optB88-vdW and 0.16 (18%) in RPBE. On average rev-vdW-DF2 put the 7 from the gas 0.56 eV (77%) too low, the 5 splittings on the surface 0.29 eV (31%) too low and the 3 recombinations 0.28 eV (22%) too high. In rev-vdW-DF2, 29 differences between them of over 0.2 eV (0.87 on average) were 58% off, and 86% had the right sign. So rev-vdW-DF2 missed our pass mark (0.2 eV and 25%, with differences under 50% off and 85% right in sign). RPBE met it. Trends between faces are barely tested. No measured case had a halogen, a precursor or a large ligand, or was on Mo or a silicide.", "In all 26 whole reactions that were checked against tabulated enthalpies (of metal halides, carbonyls and RuO₄), all four methods put the way from the gaseous precursor to the film too far uphill, by a mean 1.6 to 1.9 eV a molecule (47% to 57% of the mean size). Their spread doesn't show this error, and how it's shared among the steps is unknown.", "A random 162 steps were searched again on PET-MAD alone, about three times as hard and from another seed. In rev-vdW-DF2 its top was over 0.1 eV lower (about 14% of a typical barrier) in 24, and that much higher in 11. Only 10 of the lower ones were converged saddles that lead to the products, and those were at most 0.5 eV lower.", "As a test of the program alone, VASP made r²SCAN+rVV10 single points on the same structures for 1099 steps of smaller fragments without spin. Its barriers differed from our DFT code's by a mean 0.004 eV (0.6% of their mean size), and by at most 0.03."], "outcome": "On the lowest proposed path DFT couldn't converge this step's saddle, so the barrier is only an estimate, which may be too high or too low. The top is no stationary point: DFT relaxed it with its reacting coordinates held where PET-MAD's path was highest, and with springs on any other bond within the adsorbate that was about to part. ", "reaction_energy_eV": {"rev-vdW-DF2": -1.23, "r²SCAN+rVV10": -1.36, "optB88-vdW": -1.12, "RPBE": -1.5, "range": "0.38 eV, 29% of their mean size (0.24 eV without RPBE)", "signs": "agree"}, "in_rev-vdW-DF2": {"apart": {"Mo(N(CH3)2)4*": "Mo to 3 Si; N to 1 Si (×2)", "H*": "H to 1 Mo and 1 Si", "Mo(N(CH3)2)3*": "Mo to 1 Mo and 4 Si; N to 1 Si (×2)", "HN(CH3)2*": "N to 1 Si"}, "at_the_top": {"bonds_to_the_slab_Å": {"Mo1–Si(s)": [2.49, 2.5, 2.59, 2.85], "N24–Si(s)": [1.82], "N33–Si(s)": [1.83], "H38–Si(s)": [1.58]}, "own_bonds_Å": {"Mo1–N6": 2.01, "C2–N6": 1.45, "N6–C7": 1.46, "Mo1–N15": 1.98, "C11–N15": 1.45, "N15–C16": 1.46, "C20–N24": 1.47, "N24–C25": 1.46, "Mo1–N33": 2.53, "C29–N33": 1.48, "N33–C34": 1.47}, "bader_charge_e": -1.2, "bader_charges_e": {"Mo1": 1.14, "C2": 0.31, "N6": -1.04, "C7": 0.33, "C11": 0.32, "N15": -1.01, "C16": 0.32, "C20": 0.32, "N24": -1.3, "C25": 0.33, "C29": 0.29, "N33": -1.32, "C34": 0.31}, "work_function_eV": {"clean": 5.08, "with_it": 3.86}, "largest_move_of_a_slab_atom_Å": 0.52, "structure_Å": "Mo1 0.00 0.00 1.35; C2 1.47 2.38 2.76; H3 2.32 2.28 3.46; H4 0.93 3.31 3.05; H5 1.87 2.53 1.75; N6 0.60 1.23 2.83; C7 0.16 1.05 4.21; H8 -0.62 0.29 4.29; H9 1.01 0.77 4.86; H10 -0.24 2.01 4.61; C11 -2.63 -1.27 2.40; H12 -2.95 -2.33 2.38; H13 -3.04 -0.78 1.51; H14 -3.07 -0.81 3.31; N15 -1.19 -1.15 2.45; C16 -0.65 -2.13 3.37; H17 0.38 -1.90 3.65; H18 -0.69 -3.16 2.95; H19 -1.26 -2.14 4.30; C20 -2.21 3.24 2.62; H21 -1.15 3.41 2.42; H22 -2.73 4.22 2.54; H23 -2.32 2.87 3.66; N24 -2.77 2.27 1.68; C25 -4.07 1.81 2.18; H26 -4.82 2.62 2.14; H27 -3.97 1.48 3.23; H28 -4.46 0.97 1.59; C29 2.16 -2.81 2.11; H30 1.38 -3.38 1.57; H31 2.04 -2.97 3.19; H32 3.14 -3.22 1.81; N33 2.07 -1.37 1.79; C34 3.05 -0.67 2.64; H35 2.76 -0.76 3.71; H36 4.06 -1.11 2.52; H37 3.10 0.39 2.38; H38 -3.38 3.37 0.47; Si(s) 0.49 1.00 -0.99; Si(s) -0.23 -2.15 -0.51; Si(s) -1.69 1.59 0.39; Si(s) 1.91 -0.91 0.04; Si(s) -3.47 3.60 -1.10"}}, "notes": ["Whatever has over nine atoms other than H is in a wider cell than the rest. Each energy is taken against its own cell's clean slab.", "Past the top further bonds part, to give Mo(N(CH3)2)2* + HN(CH3)2* + N(CH3)2*, so the path doesn't end at the equation's products, and any backward rate follows only from detailed balance."], "run_times": ["a search for a fragment's poses with the learned potential PET-MAD (137 atoms): 2,575 s on 16 vCPUs (AMD EPYC).", "a search for a step's saddles with the learned potential PET-MAD (138 atoms): 6,740 s on 16 vCPUs (Intel Xeon).", "rev-vdW-DF2 search for a saddle and its ends in our DFT code, with the learned potential PET-MAD choosing the steps (138 atoms): 11,559 s on 16 vCPUs (AMD EPYC).", "rev-vdW-DF2 relaxation of a slab in our DFT code (100 atoms): 159 s on 16 vCPUs (Intel Xeon).", "rev-vdW-DF2 single point on a slab in our DFT code, with a search for lower electronic states, 3 runs (100 to 138 atoms): 22 to 270 s each on 16 vCPUs (AMD EPYC, Intel Xeon).", "r²SCAN+rVV10 single point on a slab in our DFT code, with a search for lower electronic states, 2 runs (100 to 138 atoms): 117 to 123 s each on 16 vCPUs (AMD EPYC).", "optB88-vdW single point on a slab in our DFT code, with a search for lower electronic states, 2 runs (100 to 138 atoms): 34 to 47 s each on 16 vCPUs (AMD EPYC).", "RPBE single point on a slab in our DFT code, with a search for lower electronic states, 2 runs (100 to 138 atoms): 27 to 45 s each on 16 vCPUs (AMD EPYC, Intel Xeon).", "searches for saddles and their ends with a learned potential, and not DFT (138 atoms): 32 s on one shared H100.", "rev-vdW-DF2 force constants of an adsorbate by finite differences in our DFT code, 7 runs (138 atoms): 838 to 3,535 s each on 16 vCPUs (AMD EPYC, Intel Xeon)."]}